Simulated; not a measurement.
{"formula": "Nb8W", "space_group": "I4/mmm", "property": "relaxed structure and formation energy", "method": {"name": "r²SCAN", "program": "dft", "known_error": "On alloys and other crystals with few anions or none in our tests, it missed measured formation enthalpies by 0.05 eV per atom and volumes by 1.5% on average. Its competing phases and elements may have used one too. Put on one zero, their energies agreed within 0.13 meV per atom in nine of ten, but about one magnetic run in fifty ended in another state."}, "notes": ["A learned potential took the relaxation's first steps, and DFT finished it. No distortion of lower symmetry was looked for, except any that an order of spins or orbitals brings, so the crystal may be unstable against one.", "The values with spin–orbit coupling rest on a further run, with no atom moved. All the others leave it out.", "The hull is built from a list of measured and predicted phases of these elements, in the same method. Most of those were relaxed by a learned potential and then loosely by DFT, which in a few left the potential's cell as it was.", "In our tests the cohesive energies of 22 transition metals missed by 0.4 eV per atom on average, and a compound carries its elements' errors in proportion.", "The states at the Fermi level are averaged over about 0.1 eV.", "A label such as Nb1 counts that element's sites, in the structure's order.", "The formation energy is relative to bcc Nb and bcc W.", "Our list of phases has no other structure of this formula, so none was compared."], "structure": {"cell": {"a": 9.873, "c": 3.279}, "sites": [["Nb", "8h", 0.3368, 0.3368, 0], ["Nb", "8i", 0.3331, 0, 0], ["W", "2a", 0, 0, 0]], "relaxed_in": "r²SCAN", "before_relaxation": {"source": "a calculated one from the Alexandria database", "space_group": "I4/mmm", "cell": {"a": 9.899, "c": 3.29}, "sites": [["Nb", "8h", 0.3364, 0.3364, 0], ["Nb", "8i", 0.3329, 0, 0], ["W", "2a", 0, 0, 0]]}}, "values": {"formation_energy_eV_per_atom": -0.007, "energy_above_hull_meV_per_atom": 6, "cohesive_energy_eV_per_atom": 6.61, "band_gap_eV": 0.0, "states_at_fermi_level_per_eV_per_atom": 1.23, "unenhanced_sommerfeld_coefficient_mJ_per_K2_per_mol_of_atoms": 2.91, "density_g_per_cm3": 9.63, "volume_Å3_per_atom": 17.75, "magnetic_order": "none", "formation_energy_with_spin_orbit_eV_per_atom": -0.003, "band_gap_with_spin_orbit_eV": 0.0, "states_at_fermi_level_with_spin_orbit_per_eV_per_atom": 1.25, "dimensions_of_bonding": 3, "is_polar": false, "nearest_neighbours_Å": {"Nb–W": 2.81, "Nb–Nb": 2.85}, "neighbours": {"Nb1": "2 W at 2.81 Å and 12 Nb at 2.85 to 3.33 Å", "Nb2": "13 Nb (8 at 2.85 and 5 at 3.28 to 3.33 Å) and 1 W at 3.29 Å", "W": "12 Nb (8 at 2.81 and 4 at 3.29 Å) and 2 W at 3.28 Å"}, "lowest_mixture_of_other_formulas": [{"formula": "Nb", "share_of_atoms": 0.778}, {"formula": "NbW", "space_group": "Fd-3m", "share_of_atoms": 0.222, "formation_energy_eV_per_atom": -0.058, "structure_is_from": "OQMD"}], "energy_above_that_mixture_meV_per_atom": 6}, "notes_on_the_results": {"notes": ["The relaxed crystal is itself among the listed phases, one from Alexandria.", "No lower state came from starting with parallel or opposed spins."]}, "run_times": {"relaxation_and_ground_state": ["The learned potential PET-MAD, first guess at the structure, which DFT may not use (9 atoms): 8 s on 4 vCPUs (AMD EPYC).", "r²SCAN single point, 19 runs: from 5 s (9 atoms, 192 k-points, light settings) to 32 s (18 atoms, 96 k-points, spin-polarised, light settings) on 4 vCPUs (AMD EPYC), summing to 5.4 min.", "r²SCAN relaxation, 2 runs (9 atoms): 8 s (375 k-points, 5 steps) and 12 s (648 k-points, 4 steps) on 16 vCPUs (AMD EPYC).", "r²SCAN single point with band energies (9 atoms, 375 k-points, bands at 134 k-points): 9 s on 16 vCPUs (AMD EPYC).", "r²SCAN single point with density of states (9 atoms, 135 k-points, 1,080-point k-mesh for the density of states): 12 s on 4 vCPUs (AMD EPYC).", "r²SCAN+SOC single point with density of states (9 atoms, 135 k-points, 1,080-point k-mesh for the density of states): 14 s on 16 vCPUs (AMD EPYC).", "Together these used 34 vCPU-minutes."]}}